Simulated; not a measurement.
{"formula": "BiNiSe", "space_group": "P3m1", "property": "optical response and colour of a metal", "method": {"name": "r²SCAN+rVV10", "program": "dft", "known_error": "In our tests on 21 metals, its reflectance near 633 nm missed the measured one by 4 percentage points in the median, but by 19 to 28 in copper, TiN and AuAl₂, and in an earlier test by 38 in VN."}, "notes": ["The spectrum is that of independent particles, without local fields or spin–orbit coupling. The free electrons' damping isn't calculated, but taken as 0.1 eV. The transitions between bands are smeared by 0.1 eV, and their lifetimes, which would smooth peaks and dips, are left out.", "A reflectance is a flat surface's at normal incidence, and the colour is that of its mirror reflection in daylight. They and ε are means over polarisations. The film is free-standing and has that mean ε, and the sunlight is AM1.5G. The sphere is far smaller than the wavelength, and a value for a range is a mean over photon energy. The dip is the lowest clear local minimum from 390 to 750 nm, and its place is only rough.", "The lowest plasmon is taken as the first energy at which ε₁ rises through zero with an ε₂ under 2, or under 5 if that zero is sharp. The strongest peak of energy loss can lie far higher. Over 8 eV ε₁ often grazes zero, so the plasmon can be many eV wide, and another zero could have counted. Its energy hasn't been tested against measurement."], "structure": {"cell": {"a": 3.758, "c": 5.088}, "sites": [["Bi", "1a", 0, 0, 0], ["Ni", "1b", "1/3", "2/3", 0.2969], ["Se", "1c", "2/3", "1/3", 0.4909]], "relaxed_in": "r²SCAN+rVV10", "starting_structure": "a calculated one from the Alexandria database"}, "values": {"unscreened_plasma_energy_of_free_electrons_eV": 5.17, "least_unscreened_plasma_energy_over_polarisations_eV": 3.9, "polarisation_of_plasmon_and_onset": "across c", "lowest_plasmon_eV": 8.08, "interband_onset_eV": null, "reflectance_percent": {"450 nm": 59, "550 nm": 62, "633 nm": 55, "650 nm": 54}, "permittivity_at_633_nm": {"ε1": 2.7, "ε2": 24}, "dip_in_reflectance": {"wavelength_nm": 690, "reflectance_percent": 53}, "interband_ε2": {"0.5 eV": 31, "0.75 eV": 29, "1 eV": 33, "1.25 eV": 28, "1.5 eV": 22, "2 eV": 24, "3 eV": 11, "5 eV": 5.5}, "colour_CIELAB": {"L*": 82, "a*": -5, "b*": 2, "C*": 6}, "sunlight_absorbed_by_an_opaque_piece_percent": 39, "daylight_through_a_10_nm_film_percent": 18, "width_of_hyperbolic_range_eV": 0.0, "absorption_of_a_small_sphere_in_water_um2_per_um3": {"400 to 700 nm": 15, "700 to 1350 nm": 5.4}, "mean_interband_ε2_from_800_to_2500_nm": 29}, "ground_state": {"method": "r²SCAN+rVV10", "program": "dft", "energy_above_hull_meV_per_atom": 37, "magnetic_order": "none"}, "notes_on_the_results": {"notes": ["The free electrons' plasma energy is 5.17 eV (5.7 across c and 3.9 along c). The plasmon is given for light polarised across c, where the crystal conducts best. That polarisation's ε₁ first rises through zero at 5.79 eV, but with an ε₂ of 5.2 that is too damped to count as a plasmon. The lowest zero that is sharp, or has little loss, is the plasmon at 8.08 eV.", "Up to 8 eV, the mean ε₂ of the transitions between bands has local peaks of 33 at 1.0 eV and 26 at 2.1 eV. For light polarised across c, the ε₂ of the transitions between bands is already over 1 at 0.3 eV, the lowest energy that is looked at, so no onset is given. A clear window, in which it stays under 1 just above the plasmon, is looked for only where the plasmon lies under 5 eV.", "At 633 nm, by axis, ε is −0.40 + 24i across c and 8.9 + 23i along c. Depending on the polarisation, it reflects 57% across c and 51% along c, a contrast of 5 points by the unrounded values.", "The absorption of a small sphere of it in water has no strong, clear peak between 0.5 and 5 eV, but rises to 93 μm² per μm³ by 5 eV. The sphere's plasmon needs ε₁ near −3.5 and a small ε₂.", "From 1.18 eV to 2.23 eV, ε₁ is negative for one polarisation and positive for another, and that is the widest of several such stretches. But to count as hyperbolic it has to be larger in size than ε₂ in both, and no such range is 0.05 eV wide. Within that stretch it comes nearest at 1.57 eV, where ε is −7.2 + 22i across c and 6.3 + 19i along c.", "The remaining notes are on the crystal's structure and ground state.", "The crystal lies 37 meV per atom above another structure of this formula, one from the Materials Project in space group P2_13."]}, "run_times": {"this_property": ["r²SCAN+rVV10 single point with independent-particle optics (3 atoms, 1,152 k-points, 49 bands, k·p interpolation between the k-points): 45 s on 4 vCPUs (Intel Xeon)."]}}